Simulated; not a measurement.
{"property": "core-level binding energies and their shifts (XPS)", "surface": "bare Si(100), with buckled dimers (p(2×2))", "species": "SiH2(NHtBu)2 (bis(tert-butylamino)silane), after a reaction on the surface. It is split into C8H21N2Si (bonded to the surface's Si) and H (bonded to the surface's Si). Within the adsorbate 1 Si–H bond opened.", "structure_from": "r²SCAN+rVV10 in our DFT code relaxed it, after a search with a learned potential. That search was for the whole adsorbate and met this product on the way, so other products may lie lower, and the barrier to it wasn't calculated. In that functional it lies at -3.39 eV from the clean slab and the free adsorbate.", "series": ["Core levels of the products of the adsorption of the disubstituted silanes, SiH2X2, on bare Si(100), with buckled dimers (p(2×2)), changing the group X", "Core levels of the products of the adsorption of SiH2(NHtBu)2 on the bare (100) faces of group IV, changing the crystal", "Core levels of the products of the adsorption of SiH2(NHtBu)2 on Si(100), changing how the surface is ended"], "slab": "The slab was cut from the bulk crystal, with 7 atomic layers and an H-capped back. The lowest 2 layers and their H are held. Its pattern was then repeated in a wider cell. Here its cell has 113 Si, 54 H, 8 C and 2 N in all, on 2.36 nm², which makes 0.42 of the added species per nm². The p(2×2) buckling stands in for the real face's closely related c(4×2).", "definition": "A binding energy is the energy that takes one electron out of that atom's core shell, with the other electrons relaxed and the nuclei held, as in the main line of an X-ray photoelectron spectrum (XPS). It counts from the clean face's vacuum level, with the substrate's own lines held where they are on the clean face, as spectra are aligned in practice. A measured spectrum counts from the sample's Fermi level, and so lies several eV lower, so it's the distances between the lines here, the substrate's included, that compare with one. A shift is this line less the other, so that a positive one is a higher binding energy. Its initial-state part is the change in the depth of the shell's Kohn–Sham level without a hole, and its final-state part is the rest, which is negative where the hole is better screened. Satellites, multiplets and vibrations are left out.", "method": "Plane-wave PAW DFT in VASP 6.6.1, in r²SCAN, HSE06 and PBEsol, all on that one structure, with a cutoff of 450 eV, real-space projectors, Gaussian smearing of 0.05 eV, a shifted 2×2 mesh, and the Coulomb kernel cut off across the vacuum. The PAW files are Si_GW, H, C and N_GW. Each energy is the difference of two self-consistent total energies, with and without the hole (ΔSCF). The hole is spherical and has no spin, and the rest of the core is frozen. The runs have no spin. The electron leaves the slab. Our own classical correction turns the thin slab, with a hole in every cell, into a thick solid with one hole. It treats the hole as a charge in a layered dielectric (after Komsa and Pasquarello, Phys. Rev. Lett. 110, 095505, 2013), whose permittivity is the slab's own answer to a field in r²SCAN. With a hole the bands' fillings are held, with few or no empty bands, so VASP's warnings of too few bands and of their order are expected. The energy is minimised until a step gains under 3 meV, or for at most 16 steps (twice, if those still gain over 30), in PBEsol from the ground state's orbitals, and then in each other functional from the last one's. That aims at the state which grows out of the ground state, though where the hole pulls an empty level down, electrons can drift into it. HSE06 took one point of that mesh, plus r²SCAN's change from there to the whole mesh. Charges are Bader's, from critic2, and count the hole's own. They're only a rough guide to a shift, since a hole makes its atom's basin swell, and the border between two atoms of one element moves easily. So a species' gain of Bader electrons overstates what the hole draws from the slab, most of all where its atom is bonded to the surface. A bond here is a distance within about 0.4 Å of the sum of two covalent radii. For H that is 0.3 Å, so a line's fragment may be named without an H that bridges to the surface.", "scale": "The calculation gives only differences, so each functional is made to match one measured line of each element, which no shift depends on: Si 2p3/2 at 107.1 eV in SiH4 gas (our estimate from the 107.3 eV that Ozaki et al., 2016 give for Si 2p, which we take for the doublet's centre); N 1s at 405.52 eV in NH3 gas (as given by Jana and Herbert, 2023); C 1s at 290.84 eV in CH4 gas (as given by Wang and Chong, 2025).", "known_errors": "Our lab check was on bare and ended faces of Si, Ge, diamond and SiC, small organic molecules on Si and Ge, and bare III–V faces. r²SCAN missed 31 measured shifts between two lines of one element in one sample by 0.12 eV on average, or 25% of their mean size (HSE06 by 0.12 eV and PBEsol by 0.14 eV), and by 0.6 at most, and had the right sign in 24 of the 25 of 0.2 eV or more. It missed 6 distances between lines of unlike elements by 0.17 eV on average, or 0.06% (HSE06 by 0.16 eV and PBEsol by 0.24 eV), and by 0.3 at most. In a change of those from one species or surface to another it missed by 0.23 eV, or 25% of the changes' mean size. That met our own marks. It had no case like this one, with such a species on this sort of substrate, so these values' errors may be larger. On the molecules by which we chose the PAW files, r²SCAN's shifts differed on average from those of all-electron PySCF, whose whole core relaxes, by 0.18 eV for Si (7%; 6 molecules; 0.11 eV in the final-state part alone), 0.04 eV for N (1%; 8 molecules; 0.02 eV in the final-state part alone) and 0.05 eV for C (1%; 10 molecules; 0.03 eV in the final-state part alone). In tests on a few insulators and semiconductors, a line moved by 0.03 eV on average and 0.16 at most with the holes twice as far apart, at the same coverage (21 holes, in PBEsol); by 0.03 eV on average and 0.10 at most with a thicker slab (9 holes, in PBEsol); by 0.01 eV on average and 0.08 at most with a finer k-mesh (15 holes, in PBEsol); by 0.03 eV on average and 0.13 at most with a cutoff of 600 eV and exact projectors (9 holes, in r²SCAN). No shift of a surface species from a free molecule was checked against measurements, and such a one also has the error of the face's vacuum level. The lines are for this coverage, and include the field of the species in the other cells. In three PBEsol tests outside metals, a quarter of the coverage moved a line by 0.14 to 0.37 eV, or 14 to 27% of the species' change to the vacuum level. A line also depends on its structure: bonds 0.02 Å shorter moved one molecule's Hf 4f by 0.22 eV.", "substrate": {"about": "Its own lines are of a hole on one atom near the clean slab's middle, which is only 4 Å under its outermost atoms, moved by their initial-state shifts to the mean of that element's atoms there.", "binding_energy_eV": {"Si 2p3/2": {"r²SCAN": 104.24, "HSE06": 104.29, "PBEsol": 104.34}}, "standard_deviation_of_those_atoms'_levels_in_r²SCAN_eV": {"Si": 0.17}, "electronic_permittivity_in_the_slab's_middle_in_r²SCAN": 12.8, "change_of_the_vacuum_level_from_the_clean_face's_in_r²SCAN_eV": -0.87}, "lines": [{"line": "Si 2p3/2", "atom": "Si1", "which_is": "Si in C8H21N2Si, bonded to H and 2 N, and to Si of the surface", "atoms_like_it_with_itself": 1, "bond_lengths_ang": {"H": [1.48], "N": [1.7, 1.88], "surface Si": [2.33]}, "height_over_the_clean_face's_outermost_heavy_atom_ang": 1.8, "binding_energy_eV": {"r²SCAN": 106.21, "HSE06": 106.25, "PBEsol": 106.08}, "shifts": [{"from": "the substrate's own line", "eV": {"r²SCAN": 1.96, "HSE06": 1.96, "PBEsol": 1.74}, "initial-state_part_in_r²SCAN_eV": 1.03, "final-state_part_in_r²SCAN_eV": 0.93}, {"from": "free SiH2(NHtBu)2's Si bonded to 2 H and 2 N", "eV": {"r²SCAN": -0.06, "HSE06": -0.05, "PBEsol": -0.13}, "initial-state_part_in_r²SCAN_eV": 2.15, "final-state_part_in_r²SCAN_eV": -2.21}], "in_r²SCAN": {"bader_charge_without_and_with_the_hole_e": [1.96, 1.38], "species'_gain_of_bader_electrons_with_the_hole": 0.72, "correction_for_the_hole's_images_already_included_eV": 1.46}}, {"line": "N 1s", "atom": "N2", "which_is": "N in C8H21N2Si, bonded to H, C and Si, and to Si of the surface", "atoms_like_it_with_itself": 1, "bond_lengths_ang": {"H": [1.03], "C": [1.53], "Si": [1.88], "surface Si": [1.95]}, "height_over_the_clean_face's_outermost_heavy_atom_ang": 1.5, "binding_energy_eV": {"r²SCAN": 404.73, "HSE06": 404.78, "PBEsol": 404.68}, "shifts": [{"from": "free SiH2(NHtBu)2's N bonded to H, C and Si", "eV": {"r²SCAN": 1.17, "HSE06": 1.22, "PBEsol": 1.02}, "initial-state_part_in_r²SCAN_eV": 3.43, "final-state_part_in_r²SCAN_eV": -2.26}], "in_r²SCAN": {"bader_charge_without_and_with_the_hole_e": [-1.66, -1.47], "species'_gain_of_bader_electrons_with_the_hole": 0.47, "correction_for_the_hole's_images_already_included_eV": 1.45}}, {"line": "C 1s", "atom": "C3", "which_is": "C in C8H21N2Si, bonded to N and 3 C", "atoms_like_it_with_itself": 1, "bond_lengths_ang": {"N": [1.48], "C": [1.53, 1.53, 1.53]}, "height_over_the_clean_face's_outermost_heavy_atom_ang": 3.3, "binding_energy_eV": {"r²SCAN": 291.58, "HSE06": 291.63, "PBEsol": 291.58}, "shifts": [{"from": "free SiH2(NHtBu)2's C bonded to N and 3 C", "eV": {"r²SCAN": 0.17, "HSE06": 0.16, "PBEsol": 0.07}, "initial-state_part_in_r²SCAN_eV": 1.39, "final-state_part_in_r²SCAN_eV": -1.22}], "in_r²SCAN": {"bader_charge_without_and_with_the_hole_e": [0.44, -0.69], "species'_gain_of_bader_electrons_with_the_hole": 0.28, "correction_for_the_hole's_images_already_included_eV": 1.7}}, {"line": "C 1s", "atom": "C4", "which_is": "C in C8H21N2Si, bonded to 3 C and N", "atoms_like_it_with_itself": 1, "bond_lengths_ang": {"C": [1.52, 1.52, 1.53], "N": [1.53]}, "height_over_the_clean_face's_outermost_heavy_atom_ang": 2.4, "binding_energy_eV": {"r²SCAN": 291.6, "HSE06": 291.66, "PBEsol": 291.59}, "shifts": [{"from": "free SiH2(NHtBu)2's C bonded to N and 3 C", "eV": {"r²SCAN": 0.2, "HSE06": 0.19, "PBEsol": 0.08}, "initial-state_part_in_r²SCAN_eV": 1.77, "final-state_part_in_r²SCAN_eV": -1.57}], "in_r²SCAN": {"bader_charge_without_and_with_the_hole_e": [0.31, -0.76], "species'_gain_of_bader_electrons_with_the_hole": 0.34, "correction_for_the_hole's_images_already_included_eV": 1.56}}, {"line": "N 1s", "atom": "N5", "which_is": "N in C8H21N2Si, bonded to H, C and Si", "atoms_like_it_with_itself": 1, "bond_lengths_ang": {"H": [1.01], "C": [1.48], "Si": [1.7]}, "height_over_the_clean_face's_outermost_heavy_atom_ang": 3.2, "binding_energy_eV": {"r²SCAN": 403.85, "HSE06": 403.86, "PBEsol": 403.86}, "shifts": [{"from": "free SiH2(NHtBu)2's N bonded to H, C and Si", "eV": {"r²SCAN": 0.3, "HSE06": 0.3, "PBEsol": 0.2}, "initial-state_part_in_r²SCAN_eV": 1.79, "final-state_part_in_r²SCAN_eV": -1.49}], "in_r²SCAN": {"bader_charge_without_and_with_the_hole_e": [-1.59, -1.39], "species'_gain_of_bader_electrons_with_the_hole": 0.45, "correction_for_the_hole's_images_already_included_eV": 1.64}}, {"line": "C 1s", "atom": "C6", "which_is": "C in C8H21N2Si, bonded to 3 H and C", "atoms_like_it_with_itself": 6, "bond_lengths_ang": {"H": [1.09, 1.09, 1.1], "C": [1.53]}, "height_over_the_clean_face's_outermost_heavy_atom_ang": 2.6, "binding_energy_eV": {"r²SCAN": 289.98, "HSE06": 289.99, "PBEsol": 289.88}, "shifts": [{"from": "free SiH2(NHtBu)2's C bonded to 3 H and C", "eV": {"r²SCAN": -0.18, "HSE06": -0.18, "PBEsol": -0.29}, "initial-state_part_in_r²SCAN_eV": 1.32, "final-state_part_in_r²SCAN_eV": -1.5}], "in_r²SCAN": {"bader_charge_without_and_with_the_hole_e": [-0.05, -1.13], "species'_gain_of_bader_electrons_with_the_hole": 0.23, "range_of_the_like_atoms'_initial-state_shifts_from_this_one_eV": [-0.23, 0.23], "correction_for_the_hole's_images_already_included_eV": 1.61}}, {"line": "Si 2p3/2", "atom": "Si7", "which_is": "surface Si bonded to 3 Si, and to N of the species", "atoms_like_it_with_itself": 1, "bond_lengths_ang": {"Si": [2.35, 2.37, 2.39], "species N": [1.95]}, "height_over_the_clean_face's_outermost_heavy_atom_ang": -0.4, "binding_energy_eV": {"r²SCAN": 104.98, "HSE06": 105.06, "PBEsol": 105.01}, "shifts": [{"from": "the substrate's own line", "eV": {"r²SCAN": 0.73, "HSE06": 0.77, "PBEsol": 0.67}, "initial-state_part_in_r²SCAN_eV": 0.61, "final-state_part_in_r²SCAN_eV": 0.12}], "in_r²SCAN": {"bader_charge_without_and_with_the_hole_e": [0.19, -0.6], "correction_for_the_hole's_images_already_included_eV": 1.3}}, {"line": "Si 2p3/2", "atom": "Si8", "which_is": "surface Si bonded to H and 3 Si", "atoms_like_it_with_itself": 1, "bond_lengths_ang": {"H": [1.5], "Si": [2.36, 2.36, 2.44]}, "height_over_the_clean_face's_outermost_heavy_atom_ang": -0.2, "binding_energy_eV": {"r²SCAN": 104.1, "HSE06": 104.12, "PBEsol": 104.19}, "shifts": [{"from": "the substrate's own line", "eV": {"r²SCAN": -0.14, "HSE06": -0.17, "PBEsol": -0.15}, "initial-state_part_in_r²SCAN_eV": -0.32, "final-state_part_in_r²SCAN_eV": 0.18}], "in_r²SCAN": {"bader_charge_without_and_with_the_hole_e": [0.62, -0.62], "correction_for_the_hole's_images_already_included_eV": 1.28}}, {"line": "Si 2p3/2", "atom": "Si9", "which_is": "surface Si bonded to 3 Si, and to Si of the species", "atoms_like_it_with_itself": 1, "bond_lengths_ang": {"Si": [2.34, 2.35, 2.39], "species Si": [2.33]}, "height_over_the_clean_face's_outermost_heavy_atom_ang": -0.4, "binding_energy_eV": {"r²SCAN": 104.36, "HSE06": 104.43, "PBEsol": 104.45}, "shifts": [{"from": "the substrate's own line", "eV": {"r²SCAN": 0.11, "HSE06": 0.14, "PBEsol": 0.11}, "initial-state_part_in_r²SCAN_eV": 0.01, "final-state_part_in_r²SCAN_eV": 0.1}], "in_r²SCAN": {"bader_charge_without_and_with_the_hole_e": [0.04, -1.53], "correction_for_the_hole's_images_already_included_eV": 1.32}}], "agreement_of_the_functionals": {"shifts_whose_sign_they_agree_on": 7, "shifts_whose_sign_they_disagree_on": 0, "other_shifts_within_0.1_eV_of_zero_in_one_or_more": 3, "their_mean_span": "0.11 eV, or 22% of the shifts' mean size"}, "clean_face's_top_atoms'_binding_energies_in_r²SCAN_eV": ["Si bonded to 3 Si, 0.0 Å deep: 103.74", "Si bonded to 4 Si, 1.5 Å deep: 104.27", "Si bonded to 3 Si, 0.7 Å deep: 104.46"], "structure": {"about": "In Å, with z along the outward normal. The atoms with lines are numbered, and the rest of the species and the slab's nearest atoms follow.", "cell_ang": [[15.375, 0.0, 0.0], [0.0, 15.375, 0.0], [0.0, 0.0, 25.0]], "atoms": ["Si1 0.00 0.00 0.00", "N2 0.71 1.71 -0.34", "C3 1.74 -1.77 1.46", "C4 0.50 2.92 0.57", "N5 0.61 -0.82 1.36", "C6 2.96 -1.15 0.78", "Si7 0.35 1.77 -2.26", "Si8 -3.56 -0.55 -2.04", "Si9 0.27 -0.61 -2.23", "H -1.41 0.34 0.28", "C 2.03 -1.99 2.94", "C 1.38 -3.10 0.78", "H 2.86 -2.68 3.06", "H 2.28 -1.05 3.43", "H 1.16 -2.43 3.44", "H 1.17 -2.94 -0.28", "H 2.21 -3.81 0.86", "H 0.50 -3.54 1.24", "H 3.81 -1.84 0.81", "H 3.25 -0.21 1.26", "H 2.74 -0.95 -0.27", "H -0.02 -0.88 2.15", "C 1.55 3.96 0.19", "C -0.90 3.48 0.36", "C 0.69 2.49 2.02", "H 2.56 3.59 0.37", "H 1.47 4.24 -0.86", "H 1.40 4.87 0.78", "H -1.02 3.88 -0.65", "H -1.67 2.73 0.52", "H -1.07 4.30 1.06", "H 1.66 1.99 2.16", "H -0.10 1.80 2.34", "H 0.66 3.36 2.66", "H 1.74 1.58 -0.37", "H -3.53 -1.24 -0.72", "Si -1.70 -1.23 -3.33", "Si 2.35 2.38 -3.33", "Si 2.23 -1.26 -3.34", "Si -5.49 -1.21 -3.25", "Si -1.74 2.38 -3.21", "Si -3.55 1.87 -1.73", "Si 4.22 -0.33 -2.55", "Si 4.15 1.89 -1.84", "Si 0.29 7.01 -1.83", "Si 2.12 6.45 -3.27", "Si 2.22 0.59 -4.84", "Si -1.63 0.61 -4.77", "Si -5.47 0.57 -4.77"]}, "run_times": ["the ground state of a slab in VASP, in PBEsol and then r²SCAN, with its answer to a field (177 atoms): 1,074 s on 32 vCPUs (Intel Xeon).", "the ground state of a slab in VASP, in PBEsol and then r²SCAN and then HSE06 (177 atoms): 2,828 s on 16 vCPUs (AMD EPYC).", "a core hole of a slab in VASP, in PBEsol and then r²SCAN, 9 runs (177 atoms): 395 to 1,185 s each on 32 vCPUs (AMD EPYC, Intel Xeon).", "a core hole of a slab in VASP, in PBEsol and then r²SCAN and then HSE06, 9 runs (177 atoms): 1,682 to 3,188 s each on 16 vCPUs (AMD EPYC, Intel Xeon)."]}